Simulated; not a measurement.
{"material": "amorphous SiO₂/largely crystalline HfO₂ with an oxide layer of 50% In and 50% Sc", "family": "dipole layers between amorphous silica and largely crystalline hafnia", "design": {"dopant": "In", "codopant": "Sc", "share": 50}, "added_cations_1e14_per_cm2": {"In": 3.63, "Sc": 3.63}, "method": "Learned potentials made this structure. NEP89 quenched the two films, and PET-MAD relaxed them, and then, with every mass set to 25 u, melted the middle of the stack at 5000 K, held it at 3200 K for 4.5 ps, cooled it to 1400 K in 9 ps and then to 100 K, and relaxed it. r²SCAN at 500 eV (PAW, Γ point, dipole correction) then relaxed it for up to 12 steps, towards 0.12 eV/Å. Atoms tagged 0 stayed where the potentials put them, and those tagged 2 moved as one body. The undoped stacks' and crystalline oxides' values were calculated beforehand in the DFT code, with the same PAW files. A threshold shift is the vacuum step of a blank, which is the same stack with a layer of HfO₂, less this stack's.", "check_against_measurements": "This method missed its check: for six elements, differences between mean shifts were 0.32 V off, where 0.25 was allowed and predicting no change gives 0.44. That supports a large change's direction, and not its size. The other quantities are unchecked. No measured shift was compared for In. Measured with Sc alone, in other stacks: −0.05 V for a whole film of its oxide, with fixed charge taken out (Adachi et al., ECS Transactions 11(4), 157, 2007).", "limits": "There is no silicon channel, gate metal or fixed charge, and the layer was put at the interface by hand. The potentials have no explicit long-range electrostatics. PET-MAD's energies favour large dipoles more than r²SCAN's do, so it probably exaggerates differences between layers. The slab's free faces can set its gap. The melt's height is fixed by an assumed volume for each oxide, which the added thickness mostly repeats.", "note": "This is one small glass. Its step scatters from glass to glass by 0.6 to 1.2 V, depending on the layer, so only the mean of many is a prediction. A state's shares are as the DFT code divides it among the atoms, and another division would give other shares.", "zero_of_the_shifts": "The blank only adds HfO₂ to HfO₂, which should shift nothing, yet its vacuum step lies 0.26 ± 0.05 V from that of the stack with no layer, for an unknown cause. So the zero of these shifts is unsure by about that much, and those from the blank were mostly more negative than the measured ones. This layer's mean shift is negative from the blank and positive from the stack with no layer, so the calculation doesn't show which way it moves a threshold.", "threshold_shift_of_all_cells_V": {"mean": -0.08, "standard_error": 0.066, "cells": 127, "mean_from_the_stack_with_no_layer": 0.192}, "r2SCAN": {"vacuum_step_hafnia_less_silica_eV": -2.679, "slab_gap_eV": 2.865, "highest_filled_state_shares": {"Si": 0.02, "O": 0.96, "Hf": 0.0, "In": 0.02, "Sc": 0.0}, "lowest_empty_state_shares": {"Si": 0.01, "O": 0.49, "Hf": 0.04, "In": 0.37, "Sc": 0.09}, "threshold_shift_V": 0.985, "largest_force_left_eV_per_angstrom": 0.07, "dopants": {"In": {"effective_coordination_number": 4.29, "oxygen_bond_angstrom": 2.118, "share_of_its_oxygens_on_Si": 0.53, "share_of_its_oxygens_on_Hf": 0.35}, "Sc": {"effective_coordination_number": 4.67, "oxygen_bond_angstrom": 2.08, "share_of_its_oxygens_on_Si": 0.61, "share_of_its_oxygens_on_Hf": 0.44}}, "Si_O_Si_bridges": 40, "oxygens_on_one_Si": 16, "O_O_bonds": 0}, "structure_from_the_learned_potentials": {"cell_angstrom": [10.5, 10.5, 29.0], "elements": "Si O O O O O Si O O O O O Si Si O Si O O O Si O O O Si O Si Si Si O O Si Si O Si Si Si O O O Si Si O Si O O Si O O O O O Si O Si O O O O Si O Si O Si O O O O O O O O O O O O O O O Hf Hf O O O O O Hf Hf Hf Hf O O O O O O O Hf O Hf Hf O Hf O Hf Hf O O O O O Hf O O O O O O Hf O O O Hf O O Hf Hf O Hf O O Hf O Hf Hf O Hf O O O O O O Hf Hf In O O In Sc O O O O In Sc O Sc O O O O Sc O In", "tags": "11011111001111111000010010000111011000100000100000101010101000101110011111122212122121211121221121222221222111211212211212111112221221221112221111111111111111111111", "positions_angstrom": [[8.779, 4.304, 12.819], [9.749, 4.524, 14.155], [5.498, 1.942, 7.904], [5.623, 6.917, 14.097], [6.277, 9.467, 13.231], [3.372, 8.136, 9.726], [2.472, 6.829, 9.497], [0.707, 9.784, 14.678], [8.62, 5.064, 6.805], [3.021, 6.167, 8.111], [2.898, 0.416, 12.272], [8.857, 5.495, 11.782], [4.73, 8.58, 10.409], [5.783, 0.496, 13.52], [3.386, 4.448, 12.892], [4.849, 3.969, 16.537], [6.176, 5.209, 11.252], [2.45, 4.68, 5.902], [6.457, 4.384, 8.134], [3.416, 8.642, 6.366], [3.221, 0.674, 7.544], [8.021, 5.999, 9.446], [1.993, 8.897, 7.162], [6.089, 3.212, 7.082], [8.335, 5.076, 16.207], [8.752, 9.887, 7.427], [2.376, 6.126, 6.596], [6.188, 8.374, 7.917], [5.011, 3.895, 6.079], [3.726, 1.856, 10.049], [2.15, 5.178, 12.142], [4.077, 0.868, 11.294], [9.232, 0.253, 6.127], [7.517, 6.056, 11.006], [9.747, 5.555, 15.523], [0.744, 7.982, 7.688], [3.233, 3.182, 7.897], [9.786, 8.64, 7.599], [0.992, 7.458, 9.208], [7.53, 5.58, 7.921], [8.826, 3.444, 6.706], [0.48, 1.343, 7.745], [0.002, 1.269, 6.185], [3.533, 9.895, 5.335], [2.586, 5.819, 10.71], [3.462, 3.5, 6.298], [7.404, 2.807, 6.234], [4.726, 8.61, 7.299], [8.807, 0.345, 8.746], [3.287, 2.171, 5.391], [5.972, 4.435, 17.642], [3.953, 1.818, 8.446], [9.234, 2.891, 12.207], [2.821, 0.724, 5.938], [1.075, 4.008, 11.66], [9.991, 2.781, 5.778], [5.293, 1.413, 12.274], [9.069, 2.975, 8.248], [6.048, 7.906, 12.831], [6.768, 6.92, 7.498], [9.789, 1.638, 8.805], [0.836, 6.633, 6.758], [0.281, 2.602, 11.774], [7.237, 9.408, 7.253], [4.768, 10.166, 10.49], [0.03, 1.86, 10.301], [0.6, 4.902, 16.185], [3.229, 7.18, 5.685], [1.272, 0.677, 5.424], [7.304, 7.451, 11.903], [6.992, 1.187, 14.34], [6.053, 8.29, 9.518], [1.078, 8.81, 19.812], [8.995, 5.411, 19.99], [9.102, 1.748, 20.082], [10.093, 5.342, 23.616], [2.036, 5.348, 23.655], [7.604, 3.6, 21.847], [2.438, 1.678, 17.976], [0.888, 0.092, 23.235], [8.995, 8.873, 19.953], [10.13, 3.592, 21.658], [2.037, 8.842, 23.655], [4.148, 2.896, 17.568], [4.837, 5.354, 23.597], [10.471, 0.031, 19.553], [3.468, 8.847, 22.12], [10.468, 3.557, 19.557], [2.272, 5.451, 18.027], [3.722, 8.911, 19.966], [4.839, 1.853, 23.598], [9.473, 1.98, 15.586], [10.13, 7.094, 21.659], [4.879, 7.099, 21.638], [1.047, 1.752, 19.6], [6.308, 5.352, 19.827], [8.721, 5.35, 22.143], [3.842, 7.227, 17.985], [8.72, 1.85, 22.142], [0.888, 7.095, 23.237], [7.606, 7.102, 21.847], [6.129, 0.102, 23.23], [4.838, 8.851, 23.594], [2.491, 8.824, 18.291], [0.889, 3.594, 23.237], [2.35, 0.094, 21.837], [4.878, 3.597, 21.642], [6.549, 0.032, 18.184], [8.985, 7.112, 18.061], [3.671, 5.224, 19.678], [6.13, 3.601, 23.23], [5.458, 3.706, 15.092], [6.45, 7.142, 17.772], [7.278, 5.352, 23.66], [3.743, 1.835, 19.89], [2.352, 3.597, 21.84], [10.093, 8.85, 23.614], [7.716, 8.766, 18.252], [6.31, 2.019, 19.684], [2.039, 1.843, 23.655], [2.032, 1.815, 15.856], [6.13, 7.102, 23.227], [1.306, 10.43, 17.853], [0.98, 5.37, 19.665], [5.193, 7.055, 19.512], [7.78, 5.424, 18.242], [3.894, 10.49, 17.867], [3.469, 1.846, 22.123], [7.28, 1.853, 23.665], [7.602, 0.103, 21.848], [5.067, 3.627, 19.489], [7.278, 8.853, 23.661], [3.468, 5.349, 22.122], [5.062, 0.101, 19.565], [2.349, 7.097, 21.835], [8.72, 8.852, 22.141], [1.514, 6.322, 13.082], [8.859, 3.539, 18.279], [1.561, 3.544, 18.091], [4.877, 0.1, 21.641], [10.098, 1.844, 23.611], [10.128, 0.09, 21.656], [10.364, 7.1, 19.55], [7.87, 1.733, 18.45], [9.474, 10.367, 15.712], [9.141, 0.103, 17.973], [6.262, 8.753, 19.772], [1.254, 7.701, 14.539], [0.599, 3.022, 15.152], [3.738, 5.192, 16.401], [1.255, 7.185, 17.905], [2.995, 8.081, 15.634], [4.554, 0.352, 14.657], [5.364, 4.776, 13.097], [4.56, 7.051, 15.976], [7.332, 4.074, 13.482], [7.625, 3.012, 15.196], [9.908, 7.106, 15.198], [0.905, 1.972, 13.212], [4.743, 7.879, 11.86], [7.67, 9.403, 16.178], [2.229, 0.616, 14.119], [6.846, 2.146, 16.788], [5.975, 0.328, 16.188]]}, "structure_after_r2SCAN": {"cell_angstrom": [10.5, 10.5, 29.0], "elements": "Si O O O O O Si O O O O O Si Si O Si O O O Si O O O Si O Si Si Si O O Si Si O Si Si Si O O O Si Si O Si O O Si O O O O O Si O Si O O O O Si O Si O Si O O O O O O O O O O O O O O O Hf Hf O O O O O Hf Hf Hf Hf O O O O O O O Hf O Hf Hf O Hf O Hf Hf O O O O O Hf O O O O O O Hf O O O Hf O O Hf Hf O Hf O O Hf O Hf Hf O Hf O O O O O O Hf Hf In O O In Sc O O O O In Sc O Sc O O O O Sc O In", "tags": "11011111001111111000010010000111011000100000100000101010101000101110011111122212122121211121221121222221222111211212211212111112221221221112221111111111111111111111", "positions_angstrom": [[8.836, 4.179, 12.71], [9.872, 4.368, 13.992], [5.498, 1.942, 7.904], [5.614, 6.76, 13.995], [6.268, 9.326, 13.083], [3.326, 8.13, 9.726], [2.445, 6.811, 9.485], [0.647, 9.606, 14.471], [8.62, 5.064, 6.805], [3.021, 6.167, 8.111], [2.892, 0.293, 12.128], [8.923, 5.379, 11.694], [4.715, 8.528, 10.363], [5.805, 0.358, 13.356], [3.438, 4.233, 12.704], [4.808, 3.681, 16.236], [6.256, 5.071, 11.129], [2.45, 4.68, 5.902], [6.457, 4.384, 8.134], [3.416, 8.642, 6.366], [3.221, 0.674, 7.544], [8.094, 5.99, 9.405], [1.993, 8.897, 7.162], [6.089, 3.212, 7.082], [8.375, 4.822, 15.969], [8.752, 9.887, 7.427], [2.376, 6.126, 6.596], [6.188, 8.374, 7.917], [5.011, 3.895, 6.079], [3.722, 1.849, 10.037], [2.192, 5.046, 12.076], [4.086, 0.81, 11.213], [9.232, 0.253, 6.127], [7.579, 5.959, 10.943], [9.78, 5.378, 15.338], [0.744, 7.982, 7.688], [3.233, 3.182, 7.897], [9.786, 8.64, 7.599], [0.97, 7.441, 9.207], [7.53, 5.58, 7.921], [8.826, 3.444, 6.706], [0.48, 1.343, 7.745], [0.002, 1.269, 6.185], [3.533, 9.895, 5.335], [2.558, 5.778, 10.679], [3.462, 3.5, 6.298], [7.404, 2.807, 6.234], [4.726, 8.61, 7.299], [8.807, 0.345, 8.746], [3.287, 2.171, 5.391], [5.937, 4.17, 17.322], [3.953, 1.818, 8.446], [9.241, 2.75, 12.117], [2.821, 0.724, 5.938], [1.071, 3.919, 11.622], [9.991, 2.781, 5.778], [5.306, 1.357, 12.179], [9.069, 2.975, 8.248], [6.044, 7.756, 12.743], [6.768, 6.92, 7.498], [9.789, 1.638, 8.805], [0.836, 6.633, 6.758], [0.305, 2.5, 11.712], [7.237, 9.408, 7.253], [4.797, 10.118, 10.422], [0.077, 1.781, 10.257], [0.64, 4.758, 16.043], [3.229, 7.18, 5.685], [1.272, 0.677, 5.424], [7.334, 7.309, 11.872], [7.073, 0.964, 14.142], [6.055, 8.228, 9.513], [1.062, 8.48, 19.476], [8.986, 5.067, 19.686], [9.093, 1.417, 19.771], [10.072, 5.004, 23.296], [2.015, 5.01, 23.335], [7.583, 3.262, 21.527], [2.433, 1.391, 17.738], [0.867, -0.246, 22.915], [8.975, 8.566, 19.629], [10.109, 3.253, 21.338], [2.016, 8.503, 23.335], [4.119, 2.625, 17.291], [4.816, 5.016, 23.276], [10.473, -0.3, 19.229], [3.447, 8.508, 21.8], [10.44, 3.24, 19.248], [2.166, 5.156, 17.656], [3.703, 8.617, 19.618], [4.818, 1.515, 23.278], [9.458, 1.768, 15.394], [10.109, 6.756, 21.339], [4.858, 6.76, 21.318], [1.028, 1.44, 19.338], [6.302, 5.036, 19.525], [8.7, 5.011, 21.823], [3.74, 6.786, 17.779], [8.699, 1.511, 21.822], [0.867, 6.756, 22.917], [7.585, 6.763, 21.527], [6.108, -0.236, 22.91], [4.817, 8.513, 23.274], [2.493, 8.497, 17.892], [0.868, 3.255, 22.917], [2.329, -0.244, 21.517], [4.857, 3.259, 21.322], [6.596, -0.274, 17.996], [8.911, 6.78, 17.781], [3.651, 4.856, 19.447], [6.109, 3.262, 22.91], [5.432, 3.373, 14.809], [6.326, 6.856, 17.39], [7.257, 5.013, 23.34], [3.719, 1.476, 19.572], [2.331, 3.259, 21.52], [10.072, 8.512, 23.294], [7.668, 8.436, 17.92], [6.294, 1.731, 19.403], [2.019, 1.505, 23.334], [2.048, 1.577, 15.645], [6.109, 6.763, 22.907], [1.353, 10.145, 17.583], [0.951, 5.073, 19.315], [5.151, 6.698, 19.223], [7.764, 5.083, 17.953], [3.995, 10.185, 17.489], [3.448, 1.508, 21.803], [7.26, 1.515, 23.345], [7.581, -0.235, 21.528], [5.045, 3.322, 19.177], [7.257, 8.514, 23.34], [3.447, 5.01, 21.802], [5.057, -0.236, 19.28], [2.328, 6.758, 21.515], [8.699, 8.514, 21.821], [1.648, 6.136, 13.13], [8.823, 3.225, 17.976], [1.49, 3.206, 17.773], [4.856, -0.239, 21.321], [10.077, 1.505, 23.291], [10.107, -0.248, 21.336], [10.338, 6.809, 19.232], [7.857, 1.404, 18.17], [9.303, 10.161, 15.36], [9.151, -0.217, 17.63], [6.245, 8.381, 19.459], [1.256, 7.576, 14.475], [0.607, 2.8, 15.021], [3.71, 4.905, 16.074], [1.179, 6.914, 17.557], [2.988, 7.962, 15.667], [4.533, 0.21, 14.436], [5.404, 4.536, 12.902], [4.599, 6.782, 15.834], [7.396, 3.991, 13.4], [7.6, 2.75, 15.002], [9.886, 6.935, 15.031], [0.914, 1.835, 13.122], [4.742, 7.756, 11.779], [7.534, 9.137, 15.906], [2.215, 0.413, 13.951], [6.771, 1.839, 16.554], [5.811, 0.038, 16.042]]}, "run_times": ["melt and quench of 2 cells with the learned potential PET-MAD, 64 runs (164 atoms): 2,557 to 7,213 s each on 4 vCPUs (AMD EPYC, Intel Xeon).", "r²SCAN relaxation, 128 runs (164 atoms): 101 to 719 s each on 16 vCPUs (AMD EPYC, Intel Xeon).", "HSE06 single point, 4 runs (164 atoms): 594 to 761 s each on 16 vCPUs (AMD EPYC, Intel Xeon)."]}